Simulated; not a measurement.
{"series": "A molecule breaks one of a surface atom's bonds (the proton's relay: none; the surface: Ge(100)-(2×1), with one H on each dimer atom; the site: 1; the bond: to *Ge (a back bond); the atom's end groups: (OH)₃; the atom's bonds to the solid: 1; the earlier steps: 2 × H₂O)", "what_changes": "the etchant", "about": "These values are gathered from the members' own records, and the series may have further members that aren't given here. A pair of members is compared in the methods that have both. The methods disagree on it if two put it in opposite orders, each by more than any stated margin, and it's otherwise too close to tell if one is within that margin. Signs are counted likewise. A percentage is null where the mean size is within the margin. Agreement between methods doesn't show that they're right.", "quantities": [{"quantity": "the barrier from the lowest earlier minimum on the surface to the saddle, in eV", "methods_and_checks": ["Plane-wave PAW DFT on slabs in VASP 6.6.1, with no zero-point terms. A learned potential proposed the structures, r²SCAN+rVV10 converged them, and any other method is a single point on those. Where 17 saddles from the same search were set against experiments, mostly for small molecules on silicon and metals, r²SCAN+rVV10's energy from the gas was off by 0.38 eV on average (70% of their mean size), and too low in 16. Against seven measured activation energies of eliminations from silanes, halodisilanes and germanes in the gas, r²SCAN+rVV10 with zero-point terms was off by 0.18 eV on average (8%), and missed our mark on the changes between like reactions (0.28 eV off, or about 100% of their mean size). On those molecules ωB97M-V (7%) and CCSD(T) (5%) met our marks. The highest step of one atom's removal didn't predict the measured activation energies of eight whole etches of Si and SiO₂, and missed our mark. Three of those, all by halogens or their atoms, had a stage for which no path to a stable product was found, and the other five were off by 0.8 eV on average (about 80%). These checks, and any counts of repeated searches, are from calculations in our DFT code, another code. The quickest 26 of 28 steps that were searched afresh in both codes had the same sort of outcome, though in one a search found only a part of the path. Their r²SCAN+rVV10 barriers and other energies differed by a mean 0.018 eV (under 2%), and by at most 0.05 eV but for two reaction energies (0.13 and 0.28 eV), whose searches probably found different products. The other 2 weren't compared. RPBE has no dispersion term, so can put a state that dispersion binds, as it does a large adsorbed molecule, far too high. The methods' agreement is therefore also counted without it. A value “on a cluster” is a hybrid's on the slab, corrected to the named method on a cluster that is cut from it, and so isn't independent of that hybrid's."], "members": [{"member": "HF", "note": "Earlier steps left its group in a pit, and the value includes the relief of any strain there.", "r²SCAN+rVV10": 1.87, "HSE06-D3(BJ)": 2.07, "rev-vdW-DF2": 1.81, "RPBE": 1.86, "ωB97M-V on a cluster": 2.12}, {"member": "H₂O", "note": "Earlier steps left its group in a pit, and the value includes the relief of any strain there.", "r²SCAN+rVV10": 1.62, "HSE06-D3(BJ)": 1.65, "rev-vdW-DF2": 1.56, "RPBE": 1.58, "ωB97M-V on a cluster": 1.72}], "agreement": {"margin": 0.03, "all methods but RPBE and ωB97M-V on a cluster": {"on_each_member's_sign": {"agree": 2, "disagree": 0}, "on_each_pair's_order": {"agree": 1, "disagree": 0}}, "all methods": {"on_each_member's_sign": {"agree": 2, "disagree": 0}, "on_each_pair's_order": {"agree": 1, "disagree": 0}}, "HSE06-D3(BJ) against r²SCAN+rVV10": {"on_each_member's_sign": {"agree": 2, "disagree": 0}, "on_each_pair's_order": {"agree": 1, "disagree": 0}, "mean_difference": 0.115, "mean_absolute_difference_as_percent_of_the_mean_size": 6.6, "mean_absolute_difference_in_changes_between_members_as_percent_of_their_mean_size": 68.0}, "rev-vdW-DF2 against r²SCAN+rVV10": {"on_each_member's_sign": {"agree": 2, "disagree": 0}, "on_each_pair's_order": {"agree": 1, "disagree": 0}, "mean_difference": -0.06, "mean_absolute_difference_as_percent_of_the_mean_size": 3.4, "mean_absolute_difference_in_changes_between_members_as_percent_of_their_mean_size": 0.0}, "RPBE against r²SCAN+rVV10": {"on_each_member's_sign": {"agree": 2, "disagree": 0}, "on_each_pair's_order": {"agree": 1, "disagree": 0}, "mean_difference": -0.025, "mean_absolute_difference_as_percent_of_the_mean_size": 1.4, "mean_absolute_difference_in_changes_between_members_as_percent_of_their_mean_size": 12.0}, "ωB97M-V on a cluster against r²SCAN+rVV10": {"on_each_member's_sign": {"agree": 2, "disagree": 0}, "on_each_pair's_order": {"agree": 1, "disagree": 0}, "mean_difference": 0.175, "mean_absolute_difference_as_percent_of_the_mean_size": 10.0, "mean_absolute_difference_in_changes_between_members_as_percent_of_their_mean_size": 60.0}}}, {"quantity": "the largest rise on the whole way from the reactants to the products, any desorption included, in eV", "methods_and_checks": ["Plane-wave PAW DFT on slabs in VASP 6.6.1, with no zero-point terms. A learned potential proposed the structures, r²SCAN+rVV10 converged them, and any other method is a single point on those. Where 17 saddles from the same search were set against experiments, mostly for small molecules on silicon and metals, r²SCAN+rVV10's energy from the gas was off by 0.38 eV on average (70% of their mean size), and too low in 16. Against seven measured activation energies of eliminations from silanes, halodisilanes and germanes in the gas, r²SCAN+rVV10 with zero-point terms was off by 0.18 eV on average (8%), and missed our mark on the changes between like reactions (0.28 eV off, or about 100% of their mean size). On those molecules ωB97M-V (7%) and CCSD(T) (5%) met our marks. The highest step of one atom's removal didn't predict the measured activation energies of eight whole etches of Si and SiO₂, and missed our mark. Three of those, all by halogens or their atoms, had a stage for which no path to a stable product was found, and the other five were off by 0.8 eV on average (about 80%). These checks, and any counts of repeated searches, are from calculations in our DFT code, another code. The quickest 26 of 28 steps that were searched afresh in both codes had the same sort of outcome, though in one a search found only a part of the path. Their r²SCAN+rVV10 barriers and other energies differed by a mean 0.018 eV (under 2%), and by at most 0.05 eV but for two reaction energies (0.13 and 0.28 eV), whose searches probably found different products. The other 2 weren't compared. RPBE has no dispersion term, so can put a state that dispersion binds, as it does a large adsorbed molecule, far too high. The methods' agreement is therefore also counted without it. A value “on a cluster” is a hybrid's on the slab, corrected to the named method on a cluster that is cut from it, and so isn't independent of that hybrid's."], "members": [{"member": "HF", "note": "Earlier steps left its group in a pit, and the value includes the relief of any strain there.", "r²SCAN+rVV10": 1.87, "HSE06-D3(BJ)": 2.07, "rev-vdW-DF2": 1.81, "RPBE": 1.86, "ωB97M-V on a cluster": 2.12}, {"member": "H₂O", "note": "Earlier steps left its group in a pit, and the value includes the relief of any strain there.", "r²SCAN+rVV10": 1.62, "HSE06-D3(BJ)": 1.65, "rev-vdW-DF2": 1.56, "RPBE": 1.58, "ωB97M-V on a cluster": 1.72}], "agreement": {"margin": 0.03, "all methods but RPBE and ωB97M-V on a cluster": {"on_each_member's_sign": {"agree": 2, "disagree": 0}, "on_each_pair's_order": {"agree": 1, "disagree": 0}}, "all methods": {"on_each_member's_sign": {"agree": 2, "disagree": 0}, "on_each_pair's_order": {"agree": 1, "disagree": 0}}, "HSE06-D3(BJ) against r²SCAN+rVV10": {"on_each_member's_sign": {"agree": 2, "disagree": 0}, "on_each_pair's_order": {"agree": 1, "disagree": 0}, "mean_difference": 0.115, "mean_absolute_difference_as_percent_of_the_mean_size": 6.6, "mean_absolute_difference_in_changes_between_members_as_percent_of_their_mean_size": 68.0}, "rev-vdW-DF2 against r²SCAN+rVV10": {"on_each_member's_sign": {"agree": 2, "disagree": 0}, "on_each_pair's_order": {"agree": 1, "disagree": 0}, "mean_difference": -0.06, "mean_absolute_difference_as_percent_of_the_mean_size": 3.4, "mean_absolute_difference_in_changes_between_members_as_percent_of_their_mean_size": 0.0}, "RPBE against r²SCAN+rVV10": {"on_each_member's_sign": {"agree": 2, "disagree": 0}, "on_each_pair's_order": {"agree": 1, "disagree": 0}, "mean_difference": -0.025, "mean_absolute_difference_as_percent_of_the_mean_size": 1.4, "mean_absolute_difference_in_changes_between_members_as_percent_of_their_mean_size": 12.0}, "ωB97M-V on a cluster against r²SCAN+rVV10": {"on_each_member's_sign": {"agree": 2, "disagree": 0}, "on_each_pair's_order": {"agree": 1, "disagree": 0}, "mean_difference": 0.175, "mean_absolute_difference_as_percent_of_the_mean_size": 10.0, "mean_absolute_difference_in_changes_between_members_as_percent_of_their_mean_size": 60.0}}}, {"quantity": "the saddle's energy from the gas, in eV", "methods_and_checks": ["Plane-wave PAW DFT on slabs in VASP 6.6.1, with no zero-point terms. A learned potential proposed the structures, r²SCAN+rVV10 converged them, and any other method is a single point on those. Where 17 saddles from the same search were set against experiments, mostly for small molecules on silicon and metals, r²SCAN+rVV10's energy from the gas was off by 0.38 eV on average (70% of their mean size), and too low in 16. Against seven measured activation energies of eliminations from silanes, halodisilanes and germanes in the gas, r²SCAN+rVV10 with zero-point terms was off by 0.18 eV on average (8%), and missed our mark on the changes between like reactions (0.28 eV off, or about 100% of their mean size). On those molecules ωB97M-V (7%) and CCSD(T) (5%) met our marks. The highest step of one atom's removal didn't predict the measured activation energies of eight whole etches of Si and SiO₂, and missed our mark. Three of those, all by halogens or their atoms, had a stage for which no path to a stable product was found, and the other five were off by 0.8 eV on average (about 80%). These checks, and any counts of repeated searches, are from calculations in our DFT code, another code. The quickest 26 of 28 steps that were searched afresh in both codes had the same sort of outcome, though in one a search found only a part of the path. Their r²SCAN+rVV10 barriers and other energies differed by a mean 0.018 eV (under 2%), and by at most 0.05 eV but for two reaction energies (0.13 and 0.28 eV), whose searches probably found different products. The other 2 weren't compared. RPBE has no dispersion term, so can put a state that dispersion binds, as it does a large adsorbed molecule, far too high. The methods' agreement is therefore also counted without it. A value “on a cluster” is a hybrid's on the slab, corrected to the named method on a cluster that is cut from it, and so isn't independent of that hybrid's."], "members": [{"member": "HF", "note": "Earlier steps left its group in a pit, and the value includes the relief of any strain there.", "r²SCAN+rVV10": 1.24, "HSE06-D3(BJ)": 1.54, "rev-vdW-DF2": 1.25, "RPBE": 1.59, "ωB97M-V on a cluster": 1.61}, {"member": "H₂O", "note": "Earlier steps left its group in a pit, and the value includes the relief of any strain there.", "r²SCAN+rVV10": 1.12, "HSE06-D3(BJ)": 1.21, "rev-vdW-DF2": 1.12, "RPBE": 1.42, "ωB97M-V on a cluster": 1.29}], "agreement": {"margin": 0.03, "all methods but RPBE and ωB97M-V on a cluster": {"on_each_member's_sign": {"agree": 2, "disagree": 0}, "on_each_pair's_order": {"agree": 1, "disagree": 0}}, "all methods": {"on_each_member's_sign": {"agree": 2, "disagree": 0}, "on_each_pair's_order": {"agree": 1, "disagree": 0}}, "HSE06-D3(BJ) against r²SCAN+rVV10": {"on_each_member's_sign": {"agree": 2, "disagree": 0}, "on_each_pair's_order": {"agree": 1, "disagree": 0}, "mean_difference": 0.195, "mean_absolute_difference_as_percent_of_the_mean_size": 16.5, "mean_absolute_difference_in_changes_between_members_as_percent_of_their_mean_size": 175.0}, "rev-vdW-DF2 against r²SCAN+rVV10": {"on_each_member's_sign": {"agree": 2, "disagree": 0}, "on_each_pair's_order": {"agree": 1, "disagree": 0}, "mean_difference": 0.005, "mean_absolute_difference_as_percent_of_the_mean_size": 0.4, "mean_absolute_difference_in_changes_between_members_as_percent_of_their_mean_size": 8.3}, "RPBE against r²SCAN+rVV10": {"on_each_member's_sign": {"agree": 2, "disagree": 0}, "on_each_pair's_order": {"agree": 1, "disagree": 0}, "mean_difference": 0.325, "mean_absolute_difference_as_percent_of_the_mean_size": 27.5, "mean_absolute_difference_in_changes_between_members_as_percent_of_their_mean_size": 41.7}, "ωB97M-V on a cluster against r²SCAN+rVV10": {"on_each_member's_sign": {"agree": 2, "disagree": 0}, "on_each_pair's_order": {"agree": 1, "disagree": 0}, "mean_difference": 0.27, "mean_absolute_difference_as_percent_of_the_mean_size": 22.9, "mean_absolute_difference_in_changes_between_members_as_percent_of_their_mean_size": 166.7}}}, {"quantity": "the adsorption energy, in eV", "methods_and_checks": ["Plane-wave PAW DFT on slabs in VASP 6.6.1, with no zero-point terms. A learned potential proposed the structures, r²SCAN+rVV10 converged them, and any other method is a single point on those. Where 17 saddles from the same search were set against experiments, mostly for small molecules on silicon and metals, r²SCAN+rVV10's energy from the gas was off by 0.38 eV on average (70% of their mean size), and too low in 16. Against seven measured activation energies of eliminations from silanes, halodisilanes and germanes in the gas, r²SCAN+rVV10 with zero-point terms was off by 0.18 eV on average (8%), and missed our mark on the changes between like reactions (0.28 eV off, or about 100% of their mean size). On those molecules ωB97M-V (7%) and CCSD(T) (5%) met our marks. The highest step of one atom's removal didn't predict the measured activation energies of eight whole etches of Si and SiO₂, and missed our mark. Three of those, all by halogens or their atoms, had a stage for which no path to a stable product was found, and the other five were off by 0.8 eV on average (about 80%). These checks, and any counts of repeated searches, are from calculations in our DFT code, another code. The quickest 26 of 28 steps that were searched afresh in both codes had the same sort of outcome, though in one a search found only a part of the path. Their r²SCAN+rVV10 barriers and other energies differed by a mean 0.018 eV (under 2%), and by at most 0.05 eV but for two reaction energies (0.13 and 0.28 eV), whose searches probably found different products. The other 2 weren't compared. RPBE has no dispersion term, so can put a state that dispersion binds, as it does a large adsorbed molecule, far too high. The methods' agreement is therefore also counted without it. A value “on a cluster” is a hybrid's on the slab, corrected to the named method on a cluster that is cut from it, and so isn't independent of that hybrid's."], "members": [{"member": "HF", "note": "Earlier steps left its group in a pit, and the value includes the relief of any strain there.", "r²SCAN+rVV10": -0.63, "HSE06-D3(BJ)": -0.53, "rev-vdW-DF2": -0.56, "RPBE": -0.27, "ωB97M-V on a cluster": -0.5}, {"member": "H₂O", "note": "Earlier steps left its group in a pit, and the value includes the relief of any strain there.", "r²SCAN+rVV10": -0.5, "HSE06-D3(BJ)": -0.44, "rev-vdW-DF2": -0.45, "RPBE": -0.17, "ωB97M-V on a cluster": -0.43}], "agreement": {"margin": 0.03, "all methods but RPBE and ωB97M-V on a cluster": {"on_each_member's_sign": {"agree": 2, "disagree": 0}, "on_each_pair's_order": {"agree": 1, "disagree": 0}}, "all methods": {"on_each_member's_sign": {"agree": 2, "disagree": 0}, "on_each_pair's_order": {"agree": 1, "disagree": 0}}, "HSE06-D3(BJ) against r²SCAN+rVV10": {"on_each_member's_sign": {"agree": 2, "disagree": 0}, "on_each_pair's_order": {"agree": 1, "disagree": 0}, "mean_difference": 0.08, "mean_absolute_difference_as_percent_of_the_mean_size": 14.2, "mean_absolute_difference_in_changes_between_members_as_percent_of_their_mean_size": 30.8}, "rev-vdW-DF2 against r²SCAN+rVV10": {"on_each_member's_sign": {"agree": 2, "disagree": 0}, "on_each_pair's_order": {"agree": 1, "disagree": 0}, "mean_difference": 0.06, "mean_absolute_difference_as_percent_of_the_mean_size": 10.6, "mean_absolute_difference_in_changes_between_members_as_percent_of_their_mean_size": 15.4}, "RPBE against r²SCAN+rVV10": {"on_each_member's_sign": {"agree": 2, "disagree": 0}, "on_each_pair's_order": {"agree": 1, "disagree": 0}, "mean_difference": 0.345, "mean_absolute_difference_as_percent_of_the_mean_size": 61.1, "mean_absolute_difference_in_changes_between_members_as_percent_of_their_mean_size": 23.1}, "ωB97M-V on a cluster against r²SCAN+rVV10": {"on_each_member's_sign": {"agree": 2, "disagree": 0}, "on_each_pair's_order": {"agree": 1, "disagree": 0}, "mean_difference": 0.1, "mean_absolute_difference_as_percent_of_the_mean_size": 17.7, "mean_absolute_difference_in_changes_between_members_as_percent_of_their_mean_size": 46.2}}}, {"quantity": "the reaction energy, in eV", "methods_and_checks": ["Plane-wave PAW DFT on slabs in VASP 6.6.1, with no zero-point terms. A learned potential proposed the structures, r²SCAN+rVV10 converged them, and any other method is a single point on those. Where 17 saddles from the same search were set against experiments, mostly for small molecules on silicon and metals, r²SCAN+rVV10's energy from the gas was off by 0.38 eV on average (70% of their mean size), and too low in 16. Against seven measured activation energies of eliminations from silanes, halodisilanes and germanes in the gas, r²SCAN+rVV10 with zero-point terms was off by 0.18 eV on average (8%), and missed our mark on the changes between like reactions (0.28 eV off, or about 100% of their mean size). On those molecules ωB97M-V (7%) and CCSD(T) (5%) met our marks. The highest step of one atom's removal didn't predict the measured activation energies of eight whole etches of Si and SiO₂, and missed our mark. Three of those, all by halogens or their atoms, had a stage for which no path to a stable product was found, and the other five were off by 0.8 eV on average (about 80%). These checks, and any counts of repeated searches, are from calculations in our DFT code, another code. The quickest 26 of 28 steps that were searched afresh in both codes had the same sort of outcome, though in one a search found only a part of the path. Their r²SCAN+rVV10 barriers and other energies differed by a mean 0.018 eV (under 2%), and by at most 0.05 eV but for two reaction energies (0.13 and 0.28 eV), whose searches probably found different products. The other 2 weren't compared. RPBE has no dispersion term, so can put a state that dispersion binds, as it does a large adsorbed molecule, far too high. The methods' agreement is therefore also counted without it. A value “on a cluster” is a hybrid's on the slab, corrected to the named method on a cluster that is cut from it, and so isn't independent of that hybrid's."], "members": [{"member": "HF", "note": "Earlier steps left its group in a pit, and the value includes the relief of any strain there.", "r²SCAN+rVV10": 0.01, "HSE06-D3(BJ)": 0.14, "rev-vdW-DF2": 0.11, "RPBE": -0.66, "ωB97M-V on a cluster": -0.01}, {"member": "H₂O", "note": "Earlier steps left its group in a pit, and the value includes the relief of any strain there.", "r²SCAN+rVV10": 0.28, "HSE06-D3(BJ)": 0.39, "rev-vdW-DF2": 0.36, "RPBE": -0.37, "ωB97M-V on a cluster": 0.27}], "agreement": {"margin": 0.03, "all methods but RPBE and ωB97M-V on a cluster": {"on_each_member's_sign": {"agree": 1, "disagree": 0, "too_close_to_tell": 1}, "on_each_pair's_order": {"agree": 1, "disagree": 0}}, "all methods": {"on_each_member's_sign": {"agree": 0, "disagree": 2}, "on_each_pair's_order": {"agree": 1, "disagree": 0}}, "HSE06-D3(BJ) against r²SCAN+rVV10": {"on_each_member's_sign": {"agree": 1, "disagree": 0, "too_close_to_tell": 1}, "on_each_pair's_order": {"agree": 1, "disagree": 0}, "mean_difference": 0.12, "mean_absolute_difference_as_percent_of_the_mean_size": 82.8, "mean_absolute_difference_in_changes_between_members_as_percent_of_their_mean_size": 7.4}, "rev-vdW-DF2 against r²SCAN+rVV10": {"on_each_member's_sign": {"agree": 1, "disagree": 0, "too_close_to_tell": 1}, "on_each_pair's_order": {"agree": 1, "disagree": 0}, "mean_difference": 0.09, "mean_absolute_difference_as_percent_of_the_mean_size": 62.1, "mean_absolute_difference_in_changes_between_members_as_percent_of_their_mean_size": 7.4}, "RPBE against r²SCAN+rVV10": {"on_each_member's_sign": {"agree": 0, "disagree": 1, "too_close_to_tell": 1}, "on_each_pair's_order": {"agree": 1, "disagree": 0}, "mean_difference": -0.66, "mean_absolute_difference_as_percent_of_the_mean_size": 455.2, "mean_absolute_difference_in_changes_between_members_as_percent_of_their_mean_size": 7.4}, "ωB97M-V on a cluster against r²SCAN+rVV10": {"on_each_member's_sign": {"agree": 1, "disagree": 0, "too_close_to_tell": 1}, "on_each_pair's_order": {"agree": 1, "disagree": 0}, "mean_difference": -0.015, "mean_absolute_difference_as_percent_of_the_mean_size": 10.3, "mean_absolute_difference_in_changes_between_members_as_percent_of_their_mean_size": 3.7}}}]}